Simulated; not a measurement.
{"formula": "Nb2Mn3Ge", "space_group": "R-3m", "property": "magnetic moments under pressure", "method": {"name": "r²SCAN, from cells of slightly less and more volume with the shape and atoms relaxed, at 0 K", "program": "dft", "known_error": "In our tests of r²SCAN on three strongly magnetic metals, the net moment's fall with pressure was within 12% of the measured one in two of them, but three times too small in YFe₂, and in 29 crystals whose d ln m/d ln V was 1 or more, another meta-GGA found no magnetic order in half, and typically differed by a factor of two in the rest."}, "notes": ["r²SCAN can give V, Cr or Mn moments that are too large, or that the real metal lacks, and may then make it far too soft. In one test, on ten metals in which a third or more of the atoms were of those elements and had at least 1 μB, three bulk moduli were 24 to 43% below the measured ones, and the rest within 18%.", "The remaining notes are on the crystal's structure and ground state.", "r²SCAN can give a metal moments that are too large, or that the real one lacks, and can choose the wrong order."], "caution": "The crystal's structure or ground state is in some doubt; see the notes after the results.", "values": {"log_moment_slope_with_log_volume": 1.77, "hydrostatic_bulk_modulus_GPa": 126}, "structure": {"cell": {"a": 4.962, "c": 12.439}, "sites": [["Nb", "6c", 0, 0, 0.3747], ["Mn", "9d", 0.5, 0, 0.5], ["Ge", "3a", 0, 0, 0]], "relaxed_in": "r²SCAN", "starting_structure": "a calculated one from the Alexandria database"}, "ground_state": {"method": "r²SCAN", "program": "dft", "energy_above_hull_meV_per_atom": 35, "magnetic_order": "antiferromagnetic", "kind_of_order_is_decided_in_this_method": false}, "notes_on_the_results": {"notes": ["With 2% less and more volume (steps of 0.02 in ln V), and the shape and atoms relaxed, in the same magnetic order, the pressure changes by +2.62 and −2.42 GPa, which is a bulk modulus of 126 GPa. Each 1% of volume changes a by 0.35% and c by 0.31%.", "The integral of the spin density's size, which is 1.71 μB per atom, changes by −3.65% when squeezed and by +3.42% when stretched, so d ln m/d ln V is 1.77.", "The remaining notes are on the crystal's structure and ground state.", "Another structure of this formula, one built by analogy with a form of Nb₂Co₃Ge, in space group P6_3/mmc, lies 19 meV per atom below the crystal.", "The magnetic order is undecided, since the runs disagree on how the lowest states rank.", "A non-collinear magnetic order, of which none was calculated, is likely to be lower.", "In its magnetic order, a distortion strains the crystal by up to 0.9% and shifts atoms by up to 0.09 Å, which is averaged out in the structure that is given."]}, "run_times": {"this_property": ["r²SCAN relaxation in a fixed cell, 7 runs (12 atoms, 490 k-points, spin-polarised): from 61 s (5 steps) to 3.8 min (4 steps) on 16 vCPUs, summing to 14 min."]}}